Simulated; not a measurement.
{"formula": "In3AlP4", "space_group": "P-43m", "property": "point defect", "of": {"defect": "In on Al's site"}, "method": {"name": "r²SCAN supercell at one k-point, searched from several starting structures in PBEsol, corrected for its size, and set against HSE06's band edges", "program": "VASP 6.6.1, with our DFT code for the band edges and the permittivity, and pydefect 0.10.1 for the correction", "known_error": "This sort of defect wasn't checked systematically, but donors' levels deeper than 0.1 eV were 0.4 eV from measured ones on average, and anion vacancies' 0.6 eV; formation energies were 0.5 eV off for Schottky and Frenkel pairs, nearly all in halides, and a like calculation of neutral oxygen vacancies was 0.8 eV off."}, "notes": ["An electron that might trap itself beside it wasn't sought. Only the nearest neighbours are listed, so longer bonds may be left out.", "The remaining notes are on the crystal's structure and ground state.", "The gap in r²SCAN is typically 20 to 30% too narrow, by our tests."], "caution": "Some of these results are doubtful; see the notes after them.", "structure": {"cell": {"a": 5.793}, "sites": [["In", "3c", 0, 0.5, 0.5], ["Al", "1a", 0, 0, 0], ["P", "4e", 0.2386, 0.2386, 0.2386]], "relaxed_in": "r²SCAN", "starting_structure": "a calculated one from the Alexandria database"}, "values": {"host_band_gap_eV": 2.0, "stable_charges": [0], "transition_levels": [], "formation_energy_with_fermi_level_at_valence_band_top_eV": {"0": -0.07}, "formation_energy_with_fermi_level_in_mid_gap_eV": -0.07, "growth_for_these_energies": {"favours_the_defect": "most", "chemical_potentials_from_elements_at_0_K_eV": {"In": 0.0, "Al": -0.74}, "in_equilibrium_with": ["the phases into which the crystal would decompose, in its place", "solid InP from the Materials Project"]}}, "ground_state": {"method": "r²SCAN", "program": "our DFT code", "energy_above_hull_meV_per_atom": 9, "magnetic_order": "none"}, "notes_on_the_results": {"notes": ["Charges from +2 to −2 were calculated, in a supercell of 48 atoms whose images lie 10.0 Å apart. There, at one mean-value k-point, away from Γ, VASP relaxed 13 defect structures with PBEsol, and then, with r²SCAN, the best at each charge that the defect held. A relaxation stops, often at its first step in the second functional, once it is predicted to gain under 4 meV more in the first or 8 meV in the second, and that gain is counted. One that runs out of steps may have up to 50 meV left. The size correction (after Kumagai and Oba) uses a static permittivity of 11.7.", "Aligned by the mean electrostatic potential, HSE06's valence-band top lies 0.25 eV below r²SCAN's, and its conduction-band bottom 0.06 eV above r²SCAN's, whose gap is 1.69 eV with the supercell's settings. Unless it is said below, a deep level stays put while those edges move, so its depth changes by that edge's shift.", "The defect is neutral at every Fermi level, with no level in the gap.", "At a charge of 0, it has 4 P at 2.56 Å, where Al had 4 P at 2.39 Å.", "These energies put the crystal 9 meV per atom above its competing phases of other formulas, which is within the functional's error, so it is taken as level with them, which narrows the chemical potentials' range or fixes them.", "With the Fermi level at the valence-band top, the formation energy is 1.62 eV at a charge of +2. By these runs that charge is never stable, and in a larger cell the defect may not keep it.", "When neutral it costs about nothing, so it mixes freely with the host."]}, "run_times": {"this_property": ["Our DFT code, r²SCAN single point (8 atoms, 54 k-points): 5 s on 4 vCPUs (AMD EPYC).", "Our DFT code, HSE06 single point with band energies (8 atoms, 54 k-points, bands at 1 k-point): 16 s on 16 vCPUs (AMD EPYC).", "Our DFT code, r²SCAN single point with band energies (8 atoms, 5×5×5 k-mesh, bands at 4 k-points): 6 s on 4 vCPUs (AMD EPYC).", "Our DFT code, r²SCAN DFPT Γ-point phonons, permittivity and Born charges with their ground state (8 atoms, 5×5×5 k-mesh, further k-points of its own for the field's response): 20 s on 16 vCPUs (AMD EPYC).", "pydefect, finite-size charge corrections, 13 runs: 2 to 3 s each on 4 vCPUs (AMD EPYC), summing to 28 s.", "Its runs, timed or not, include those on the perfect crystal, and any on an element, but not those behind its hull of competing phases."]}}